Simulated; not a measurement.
{"material": "amorphous Ga₀.₅Si₀.₅O₁.₀₇N₀.₄₆ on monolayer MoS₂", "family": "amorphous insulators on monolayer channels", "design": {"channel": "MoS2", "host": "Si", "guest": "Ga", "share": 0.5, "nitrogen": 0.3}, "what": "one periodic stack of amorphous Ga₀.₅Si₀.₅O₁.₀₇N₀.₄₆ and monolayer MoS₂, with two interfaces", "formula": "Ga27Mo12H8N25O61S24Si27", "method": "A stack is periodic, with one perfect trigonal prismatic sheet of 12 formula units between the two faces of a film of the insulator. The film was melted and quenched alone by the learned potential PET-MAD, with every mass set to 25 u, and four hydrogens on each face, which extra anions balance (two H₂O in an oxide). Restraints kept it within 21 Å, the anions apart, and each hydrogen on an anion near its face. That potential, with D3's dispersion, laid the sheet on the film and set the stack's height. Then r²SCAN+rVV10 relaxed its atoms for up to about eight steps at Γ, and r²SCAN at one other k-point lined up the sheet and the film's middle by the potentials at their atoms. The insulator's edges are medians over 6 cells of the glass alone, which PET-MAD quenched and r²SCAN relaxed. They are from PBE0 with 1/ε∞ of exact exchange, in one snapshot of PET-MAD's zero-point and 300 K vibrations. The sheet is cut from the 2H crystal, as r²SCAN+rVV10 relaxes that. Its edges are the free sheet's in HSE06, each moved as spin–orbit coupling moves r²SCAN's. The code is our DFT code, but for the crystal, the spin–orbit shifts and the glass's ε∞, which are VASP's.", "check_against_measurements": {"summary": "This method failed its check, against 20 barriers for holes by photoemission on MoS₂ and WS₂ of one or more layers. A change of insulator was 1.31 eV off (root mean square), where 0.5 was allowed and predicting no change gives 1.28. The values were 1.0 eV off, and the worst, one each of TiO₂ and ZnO, 2.5 eV. Three changes of channel on silica were 0.95 eV off, against 0.57. Six conduction edges by internal photoemission were from 0.4 eV too low to 1.4 eV too high. These figures are from before hydrogen was tethered to the anions in the melt. The channel's gap, which the barrier for electrons subtracts, is unchecked, as are the density, the permittivity and the bonds.", "properties": {}}, "caveats": ["The barriers rest on the dipoles of the film's faces, which the potential and the assumed amount of hydrogen set, and the standard errors leave that out. The potential feels no long-range field, and nothing keeps a film unpolarised. So a stack's barriers are for the film's middle, between faces whose own can differ by 2 eV. An insulator that is grown on a sheet may meet it quite differently, and its screening of the sheet's gap isn't included.", "A stack has a gap if r²SCAN gives it over 0.3 eV at its one k-point. The others are averaged in, and the mean is unsound if they are the majority.", "By our own rule, a cell is partly crystallised if its cations' strongest Bragg peak is over half a perfect crystal's. Glassy ones have 0.15 to 0.4 of it, and some lie between.", "The hybrid's gaps of these glasses can miss those of real films by about 2 eV either way. Silica's is 9.9 eV against a measured 8.9 (Afanas'ev and Stesmans, 2000).", "The quick quench leaves defects in some films, such as molecules of water, or silicon with under four anions."], "against_photoemission": "This very pair wasn't compared. In the check's SiO₂ on monolayer MoS₂, the insulator's conduction edge over the channel's valence edge is 1.41 eV above one group's measured value. In the check's SiO₂ on multilayer MoS₂, the insulator's conduction edge over the channel's valence edge is 0.97 eV above one group's measured value. Nitrogen moves the valence edge, and this design may miss by another amount.", "this_stack": {"electron_barrier_ev": 1.055, "hole_barrier_ev": 2.15, "r2scan_gap_at_one_k_point_ev": 2.121}, "mean_of_all_stacks": {"electron_barrier_ev": 1.53, "hole_barrier_ev": 1.676, "percent_with_a_gap": 81.25}, "partly_crystallised": false, "strongest_bragg_peak_of_the_cations": 0.204, "closest_pair_across_without_hydrogen": {"atoms": "S–O", "angstrom": 2.88}, "hydrogens_on_no_anion": 0, "oxygens_with_two_or_more_hydrogens": 1, "silicons_with_under_four_anions": 0, "quench_ps": 15.0, "structure_from_learned_potential": {"lattice_angstrom": [[11.0, 0.0, 0.0], [-5.5, 9.526, 0.0], [0.0, 0.0, 27.43]], "sites_fractional": [["Mo", 0.173, 0.6582, 0.0603], ["S", 0.8401, 0.3259, 0.004], ["S", 0.8401, 0.3265, 0.1177], ["Mo", 0.3401, 0.9922, 0.0604], ["S", 0.0057, 0.6579, 0.0038], ["S", 0.006, 0.6576, 0.117], ["Mo", 0.1726, 0.1591, 0.061], ["S", 0.8399, 0.8253, 0.0046], ["S", 0.8397, 0.8253, 0.1173], ["Mo", 0.3389, 0.4916, 0.061], ["S", 0.0064, 0.159, 0.0044], ["S", 0.0062, 0.1592, 0.1176], ["Mo", 0.5068, 0.825, 0.0601], ["S", 0.1728, 0.4912, 0.004], ["S", 0.1731, 0.493, 0.1174], ["Mo", 0.5065, 0.326, 0.0611], ["S", 0.1727, 0.9926, 0.0042], ["S", 0.1732, 0.9927, 0.1168], ["Mo", 0.6723, 0.6579, 0.061], ["S", 0.3391, 0.3253, 0.0045], ["S", 0.3393, 0.3259, 0.1176], ["Mo", 0.84, 0.9928, 0.0609], ["S", 0.5052, 0.6566, 0.0042], ["S", 0.5058, 0.659, 0.1173], ["Mo", 0.6739, 0.16, 0.0609], ["S", 0.3401, 0.8257, 0.0035], ["S", 0.3417, 0.8256, 0.1163], ["Mo", 0.8396, 0.4916, 0.0607], ["S", 0.5071, 0.16, 0.0042], ["S", 0.5061, 0.1586, 0.1174], ["Mo", 0.0064, 0.8246, 0.0607], ["S", 0.6737, 0.4925, 0.0045], ["S", 0.6735, 0.4925, 0.1177], ["Mo", 0.0062, 0.3256, 0.0609], ["S", 0.6737, 0.9935, 0.0046], ["S", 0.6726, 0.9922, 0.1174], ["O", 0.5561, 0.4119, 0.8972], ["Si", 0.308, 0.8367, 0.337], ["Si", 0.9634, 0.3381, 0.5864], ["N", 0.5746, 0.1684, 0.8745], ["Ga", 0.9197, 0.9732, 0.3374], ["Ga", 0.7296, 0.8868, 0.626], ["Ga", 0.8494, 0.8605, 0.7437], ["N", 0.9904, 0.3034, 0.5282], ["Ga", 0.9312, 0.1259, 0.6692], ["O", 0.7714, 0.8516, 0.454], ["O", 0.9828, 0.1151, 0.2948], ["O", 0.4874, 0.7521, 0.7509], ["N", 0.027, 0.2363, 0.6147], ["O", 0.739, 0.9383, 0.3382], ["O", 0.7063, 0.5546, 0.2893], ["Ga", 0.209, 0.95, 0.7279], ["N", 0.2594, 0.8381, 0.3966], ["Ga", 0.3962, 0.3138, 0.4105], ["O", 0.2024, 0.8132, 0.2029], ["O", 0.6438, 0.354, 0.3777], ["O", 0.1013, 0.0404, 0.5746], ["O", 0.9246, 0.1519, 0.4133], ["Si", 0.4317, 0.7166, 0.6391], ["O", 0.5423, 0.1225, 0.6286], ["Si", 0.4616, 0.2021, 0.4886], ["N", 0.6572, 0.399, 0.8082], ["Si", 0.7458, 0.2048, 0.8694], ["N", 0.7957, 0.2264, 0.8072], ["O", 0.8086, 0.9753, 0.7805], ["Si", 0.6295, 0.5322, 0.7858], ["N", 0.6808, 0.1275, 0.3766], ["O", 0.2225, 0.3293, 0.6925], ["O", 0.3518, 0.4242, 0.5771], ["N", 0.499, 0.3662, 0.4682], ["Ga", 0.5366, 0.4113, 0.2965], ["Si", 0.8602, 0.2393, 0.3852], ["O", 0.4238, 0.4097, 0.3491], ["O", 0.0501, 0.6385, 0.4523], ["Si", 0.5754, 0.1916, 0.3956], ["N", 0.4124, 0.7131, 0.5777], ["O", 0.9307, 0.2052, 0.7295], ["O", 0.7771, 0.3181, 0.6794], ["Ga", 0.3826, 0.5856, 0.7845], ["Ga", 0.3741, 0.2902, 0.6934], ["Ga", 0.9691, 0.1221, 0.5489], ["N", 0.4486, 0.4485, 0.774], ["O", 0.9388, 0.5369, 0.7921], ["O", 0.7463, 0.0688, 0.6497], ["O", 0.3165, 0.1602, 0.7447], ["O", 0.7933, 0.5711, 0.6286], ["Si", 0.0602, 0.134, 0.4278], ["O", 0.4015, 0.6316, 0.849], ["Ga", 0.2419, 0.9929, 0.4134], ["Si", 0.8579, 0.6606, 0.3109], ["O", 0.2992, 0.7443, 0.4873], ["O", 0.1971, 0.5224, 0.7607], ["N", 0.3112, 0.8546, 0.7349], ["N", 0.4026, 0.1408, 0.3781], ["Si", 0.1996, 0.0379, 0.6191], ["Si", 0.8144, 0.3973, 0.8152], ["Si", 0.0142, 0.2751, 0.2918], ["O", 0.4235, 0.4551, 0.251], ["N", 0.2937, 0.0716, 0.4768], ["O", 0.7894, 0.2652, 0.5892], ["Ga", 0.7506, 0.5253, 0.5653], ["Si", 0.6187, 0.5384, 0.4702], ["N", 0.2072, 0.6847, 0.307], ["Si", 0.6161, 0.955, 0.3601], ["O", 0.5479, 0.6141, 0.4389], ["Si", 0.4583, 0.07, 0.5776], ["Ga", 0.8993, 0.3699, 0.493], ["N", 0.207, 0.268, 0.4015], ["O", 0.024, 0.6229, 0.7], ["O", 0.9668, 0.7453, 0.2681], ["Ga", 0.225, 0.3358, 0.6228], ["O", 0.5684, 0.1718, 0.4552], ["O", 0.9674, 0.3053, 0.2388], ["Si", 0.2482, 0.3057, 0.3405], ["O", 0.5036, 0.2133, 0.546], ["N", 0.8109, 0.9466, 0.5649], ["Ga", 0.1406, 0.5152, 0.3413], ["O", 0.4954, 0.8671, 0.6666], ["Ga", 0.2082, 0.6597, 0.7151], ["Si", 0.9331, 0.6478, 0.485], ["O", 0.8469, 0.7774, 0.3467], ["Si", 0.5426, 0.2987, 0.8555], ["O", 0.2372, 0.1681, 0.3123], ["Ga", 0.1312, 0.9903, 0.5129], ["O", 0.5551, 0.8028, 0.4994], ["O", 0.0224, 0.4891, 0.6114], ["Si", 0.4808, 0.8836, 0.7267], ["N", 0.0419, 0.9821, 0.3987], ["O", 0.2897, 0.6063, 0.6664], ["O", 0.0223, 0.8559, 0.7575], ["O", 0.6754, 0.8352, 0.9083], ["O", 0.2133, 0.5733, 0.4042], ["O", 0.293, 0.9828, 0.5903], ["N", 0.9729, 0.8092, 0.5037], ["O", 0.5499, 0.8476, 0.4067], ["N", 0.8631, 0.5032, 0.5215], ["O", 0.8274, 0.378, 0.8751], ["O", 0.4836, 0.9683, 0.5423], ["O", 0.6811, 0.6578, 0.8258], ["O", 0.8647, 0.9339, 0.6793], ["O", 0.3785, 0.2207, 0.8372], ["O", 0.0517, 0.1033, 0.4872], ["O", 0.2943, 0.2021, 0.6336], ["N", 0.5859, 0.6905, 0.6369], ["O", 0.4885, 0.23, 0.2834], ["Ga", 0.5777, 0.7004, 0.8649], ["O", 0.9215, 0.5897, 0.3472], ["Si", 0.3282, 0.2731, 0.7904], ["O", 0.8679, 0.3584, 0.4265], ["O", 0.1356, 0.9501, 0.6675], ["Ga", 0.9018, 0.4949, 0.6555], ["Si", 0.7076, 0.1927, 0.64], ["Ga", 0.1294, 0.7451, 0.2608], ["Ga", 0.4986, 0.5977, 0.571], ["Si", 0.6009, 0.7804, 0.4467], ["Si", 0.2156, 0.6996, 0.4346], ["O", 0.6228, 0.0327, 0.7416], ["N", 0.748, 0.644, 0.7369], ["Ga", 0.1215, 0.3343, 0.747], ["Si", 0.4262, 0.8051, 0.5276], ["Ga", 0.8854, 0.8019, 0.4164], ["Ga", 0.6559, 0.5863, 0.673], ["Ga", 0.8173, 0.4856, 0.3966], ["Ga", 0.8075, 0.8164, 0.5231], ["N", 0.1934, 0.3911, 0.304], ["O", 0.28, 0.9535, 0.3058], ["Ga", 0.9327, 0.6605, 0.7503], ["O", 0.7923, 0.1164, 0.9027], ["N", 0.9537, 0.337, 0.338], ["N", 0.654, 0.607, 0.531], ["O", 0.5468, 0.4009, 0.6743], ["Si", 0.3565, 0.1226, 0.316], ["N", 0.7923, 0.6056, 0.4425], ["O", 0.4764, 0.9038, 0.3278], ["O", 0.1764, 0.2596, 0.7953], ["Si", 0.7819, 0.1042, 0.7662], ["H", 0.9698, 0.2515, 0.2116], ["H", 0.3295, 0.4373, 0.2664], ["H", 0.1551, 0.8584, 0.1889], ["H", 0.4033, 0.4107, 0.2193], ["H", 0.7581, 0.8323, 0.9182], ["H", 0.487, 0.3734, 0.9228], ["H", 0.7433, 0.0132, 0.9026], ["H", 0.4928, 0.0693, 0.8729]]}, "structure_after_r2scan": {"lattice_angstrom": [[11.0, 0.0, 0.0], [-5.5, 9.526, 0.0], [0.0, 0.0, 27.43]], "sites_fractional": [["Mo", 0.1898, 0.6508, 0.061], ["S", 0.8558, 0.317, 0.0044], ["S", 0.8565, 0.3174, 0.1183], ["Mo", 0.3567, 0.9837, 0.0611], ["S", 0.0226, 0.6498, 0.004], ["S", 0.0226, 0.6499, 0.1178], ["Mo", 0.189, 0.1509, 0.0609], ["S", 0.8558, 0.8169, 0.0042], ["S", 0.8563, 0.8168, 0.118], ["Mo", 0.356, 0.4841, 0.0613], ["S", 0.0223, 0.1507, 0.0041], ["S", 0.0227, 0.1507, 0.1182], ["Mo", 0.523, 0.8168, 0.061], ["S", 0.1894, 0.4837, 0.0042], ["S", 0.1894, 0.4844, 0.1182], ["Mo", 0.5233, 0.3171, 0.0615], ["S", 0.1898, 0.9839, 0.0041], ["S", 0.1894, 0.9847, 0.1171], ["Mo", 0.6892, 0.65, 0.0612], ["S", 0.3568, 0.3177, 0.0043], ["S", 0.3559, 0.3173, 0.1182], ["Mo", 0.8563, 0.984, 0.0613], ["S", 0.5221, 0.6493, 0.0042], ["S", 0.5228, 0.6505, 0.1182], ["Mo", 0.6896, 0.1507, 0.0616], ["S", 0.3567, 0.8173, 0.0038], ["S", 0.3575, 0.817, 0.1176], ["Mo", 0.8562, 0.4837, 0.0612], ["S", 0.5235, 0.1509, 0.0045], ["S", 0.5224, 0.15, 0.1184], ["Mo", 0.0226, 0.8166, 0.0608], ["S", 0.6901, 0.4836, 0.0045], ["S", 0.6898, 0.4839, 0.1184], ["Mo", 0.0227, 0.3173, 0.0612], ["S", 0.6893, 0.9846, 0.005], ["S", 0.6895, 0.9834, 0.1184], ["O", 0.5511, 0.4206, 0.8958], ["Si", 0.304, 0.8387, 0.3372], ["Si", 0.9594, 0.3402, 0.5859], ["N", 0.5694, 0.1737, 0.875], ["Ga", 0.9164, 0.9753, 0.3376], ["Ga", 0.7268, 0.8897, 0.6256], ["Ga", 0.8444, 0.8614, 0.7432], ["N", 0.9851, 0.3056, 0.5277], ["Ga", 0.9282, 0.1286, 0.6691], ["O", 0.7661, 0.8533, 0.4537], ["O", 0.9785, 0.1161, 0.2947], ["O", 0.485, 0.7555, 0.7516], ["N", 0.0214, 0.2364, 0.6137], ["O", 0.736, 0.9408, 0.339], ["O", 0.7048, 0.556, 0.2892], ["Ga", 0.2046, 0.952, 0.7281], ["N", 0.255, 0.8403, 0.3968], ["Ga", 0.393, 0.3166, 0.4102], ["O", 0.2069, 0.8189, 0.2032], ["O", 0.6388, 0.3561, 0.3769], ["O", 0.0948, 0.0379, 0.5749], ["O", 0.92, 0.1547, 0.4141], ["Si", 0.4287, 0.7195, 0.6393], ["O", 0.5389, 0.1244, 0.6287], ["Si", 0.4564, 0.2036, 0.4886], ["N", 0.6537, 0.4023, 0.808], ["Si", 0.7394, 0.2065, 0.8692], ["N", 0.7913, 0.2288, 0.8072], ["O", 0.8053, 0.9784, 0.7793], ["Si", 0.626, 0.5344, 0.7847], ["N", 0.6765, 0.1297, 0.3768], ["O", 0.2146, 0.3295, 0.692], ["O", 0.3485, 0.4252, 0.5772], ["N", 0.4941, 0.368, 0.4682], ["Ga", 0.5359, 0.4122, 0.2973], ["Si", 0.8562, 0.2416, 0.3851], ["O", 0.422, 0.4125, 0.349], ["O", 0.0459, 0.6414, 0.4527], ["Si", 0.5708, 0.194, 0.3955], ["N", 0.4079, 0.7152, 0.578], ["O", 0.9267, 0.2093, 0.7291], ["O", 0.7738, 0.3216, 0.6794], ["Ga", 0.3799, 0.5882, 0.7848], ["Ga", 0.3679, 0.2932, 0.6931], ["Ga", 0.9628, 0.124, 0.5479], ["N", 0.4447, 0.4505, 0.7729], ["O", 0.9347, 0.5395, 0.7918], ["O", 0.7431, 0.0716, 0.6498], ["O", 0.3106, 0.1624, 0.7444], ["O", 0.7886, 0.5718, 0.6281], ["Si", 0.057, 0.1384, 0.4277], ["O", 0.3985, 0.6293, 0.8496], ["Ga", 0.2361, 0.9952, 0.4132], ["Si", 0.8567, 0.6633, 0.3106], ["O", 0.2945, 0.7473, 0.4876], ["O", 0.1945, 0.5257, 0.7608], ["N", 0.3068, 0.8567, 0.7351], ["N", 0.3979, 0.1429, 0.3781], ["Si", 0.1952, 0.0379, 0.6188], ["Si", 0.8107, 0.3996, 0.815], ["Si", 0.0133, 0.2775, 0.2916], ["O", 0.4216, 0.4528, 0.2507], ["N", 0.2891, 0.0726, 0.4771], ["O", 0.7854, 0.2682, 0.5892], ["Ga", 0.7423, 0.5227, 0.5651], ["Si", 0.6145, 0.54, 0.47], ["N", 0.2037, 0.6866, 0.3074], ["Si", 0.6121, 0.9572, 0.3603], ["O", 0.5441, 0.6155, 0.4382], ["Si", 0.4557, 0.0725, 0.5774], ["Ga", 0.8978, 0.3757, 0.4923], ["N", 0.2039, 0.2718, 0.4013], ["O", 0.0207, 0.6248, 0.6996], ["O", 0.9656, 0.7466, 0.2676], ["Ga", 0.219, 0.335, 0.622], ["O", 0.5639, 0.1751, 0.4551], ["O", 0.9784, 0.311, 0.237], ["Si", 0.2456, 0.3097, 0.3403], ["O", 0.5005, 0.2157, 0.546], ["N", 0.8051, 0.9485, 0.5642], ["Ga", 0.1364, 0.5174, 0.3419], ["O", 0.4917, 0.8695, 0.6672], ["Ga", 0.2046, 0.6622, 0.7151], ["Si", 0.9276, 0.6495, 0.4849], ["O", 0.8455, 0.7798, 0.3466], ["Si", 0.5383, 0.3038, 0.8552], ["O", 0.2343, 0.1715, 0.3123], ["Ga", 0.1258, 0.9925, 0.5127], ["O", 0.5482, 0.8003, 0.4992], ["O", 0.0199, 0.491, 0.6113], ["Si", 0.4768, 0.8859, 0.7272], ["N", 0.0383, 0.9858, 0.3991], ["O", 0.2871, 0.609, 0.6669], ["O", 0.0175, 0.8574, 0.7571], ["O", 0.6763, 0.8313, 0.9086], ["O", 0.2086, 0.5749, 0.405], ["O", 0.2905, 0.985, 0.5902], ["N", 0.9671, 0.8122, 0.5022], ["O", 0.5445, 0.8493, 0.4068], ["N", 0.8585, 0.5058, 0.5216], ["O", 0.8226, 0.3796, 0.8748], ["O", 0.4822, 0.9711, 0.5423], ["O", 0.677, 0.6616, 0.8239], ["O", 0.8618, 0.9365, 0.6791], ["O", 0.3743, 0.2249, 0.8368], ["O", 0.0478, 0.1064, 0.4871], ["O", 0.288, 0.2021, 0.6337], ["N", 0.5824, 0.6934, 0.6364], ["O", 0.4851, 0.2306, 0.2837], ["Ga", 0.5734, 0.6941, 0.8665], ["O", 0.9193, 0.5923, 0.3474], ["Si", 0.3233, 0.276, 0.79], ["O", 0.8637, 0.3618, 0.4261], ["O", 0.1328, 0.9496, 0.6674], ["Ga", 0.8987, 0.4976, 0.6548], ["Si", 0.7043, 0.1953, 0.6401], ["Ga", 0.1295, 0.7485, 0.2604], ["Ga", 0.4937, 0.5991, 0.5708], ["Si", 0.5957, 0.7812, 0.4463], ["Si", 0.2111, 0.7019, 0.4348], ["O", 0.6186, 0.0358, 0.7416], ["N", 0.7445, 0.6454, 0.7359], ["Ga", 0.1171, 0.3378, 0.7469], ["Si", 0.4218, 0.807, 0.5277], ["Ga", 0.8821, 0.8052, 0.4169], ["Ga", 0.6517, 0.5882, 0.6723], ["Ga", 0.8119, 0.4877, 0.3962], ["Ga", 0.8012, 0.8173, 0.5228], ["N", 0.1909, 0.3948, 0.3041], ["O", 0.2755, 0.9553, 0.3061], ["Ga", 0.9282, 0.6619, 0.7495], ["O", 0.7839, 0.1153, 0.9017], ["N", 0.951, 0.338, 0.3379], ["N", 0.6494, 0.6088, 0.5309], ["O", 0.5392, 0.4033, 0.6725], ["Si", 0.3521, 0.1242, 0.316], ["N", 0.7875, 0.607, 0.4423], ["O", 0.4727, 0.9075, 0.3279], ["O", 0.1718, 0.2628, 0.7951], ["Si", 0.7782, 0.1075, 0.7657], ["H", 0.9218, 0.2329, 0.2161], ["H", 0.3296, 0.4392, 0.2655], ["H", 0.1633, 0.8695, 0.1903], ["H", 0.3996, 0.4059, 0.2194], ["H", 0.764, 0.8343, 0.9154], ["H", 0.4861, 0.3825, 0.9228], ["H", 0.7366, 0.0124, 0.9028], ["H", 0.4852, 0.0757, 0.8764]]}, "definitions": "The barrier for holes is the channel's valence edge less the insulator's, and that for electrons is the insulator's conduction edge less the channel's. By our own rule, the glass's valence edge passes over one filled level for every 20 anions, which in oxides usually puts it 0.2 to 0.7 eV under the highest, and with nitrogen can put it further. Its conduction edge passes over up to as many empty levels that are spread over fewer than ten atoms.", "run_times": ["r²SCAN and HSE06 on the channel in our DFT code, 2 runs (3 to 12 atoms): 8 to 30 s each on 16 vCPUs (AMD EPYC, Intel Xeon).", "melt, quench and vibrations of the glass with PET-MAD, 6 runs (126 atoms): 2,041 to 3,072 s each on 4 vCPUs (AMD EPYC).", "r²SCAN relaxation of the glass in our DFT code, 6 runs (126 atoms): 145 to 223 s each on 16 vCPUs (AMD EPYC).", "levels of the glass in our DFT code, once with HSE06 and twice with dielectric-dependent PBE0, 6 runs (126 atoms): 369 to 1,123 s each on 16 vCPUs (AMD EPYC, Intel Xeon).", "melt and quench of the film with PET-MAD, 16 runs (148 atoms): 1,185 to 3,159 s each on 4 vCPUs (AMD EPYC, Intel Xeon).", "relaxation of the sheet on the film with PET-MAD and D3, 16 runs (184 atoms): 229 to 668 s each on 4 vCPUs (AMD EPYC, Intel Xeon).", "r²SCAN+rVV10 relaxation of the stack in our DFT code, 16 runs (184 atoms): 61 to 153 s each on 16 vCPUs (AMD EPYC)."]}